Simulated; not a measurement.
{"formula": "MgRh2Pt8", "space_group": "C2/m", "property": "orbital make-up of the electronic states", "method": {"name": "r²SCAN, with Löwdin's projections of the states", "program": "our DFT code", "known_error": "In our tests on 61 crystals, our DFT code and VASP agreed within 0.05 eV on a centre and 1 point on a share nine times in ten, but another choice of orbitals often changes a share by 10 to 60% of itself, and typically moves a centre by 0.1 eV, or by 0.3 for an early metal's d and 0.7 for a metal's p."}, "notes": ["Our DFT code projects the states on free atoms' orbitals, made orthogonal by Löwdin's method, and our own script averages over energy, so counts and shares are approximate.", "A shell's centre is the mean energy of the middle 80% of its filled states, over all its element's atoms, and its marks are the means around their 10% and 90% points. Its count includes its share of the bonds, so a formally empty shell has one too.", "Energies are from the Fermi level, and states are counted down to −12 eV. A shell may have gaps between its marks, so its centre is a mean and needn't be a level. Weight in a distant band can pull a mark far out, and the centre too.", "Densities of states are of both spins, and are converged to about 5%, except beside narrow peaks and in dips. Those at the Fermi level are averaged over about 0.1 eV, so beside a steep edge they take in its tail.", "The rest of the states lies in shells that aren't named, such as most elements' outer s, or in no orbital, as between the atoms. Most metals' empty p shells aren't projected on, so their neighbours' counts and shares take in part of that weight.", "These states are calculated without spin–orbit coupling, which would split Pt 5d.", "The remaining notes are on the crystal's structure and ground state.", "The magnetic orders were compared without spin–orbit coupling, which is strong on Rh, and can change which is lowest."], "caution": "The crystal's structure or ground state is in some doubt; see the notes after the results.", "values": {"filled_shells": {"Rh 4d": {"electrons_per_atom": 8.2, "centre_eV": -2.68, "lower_mark_eV": -5.6, "upper_mark_eV": -0.4}, "Pt 5d": {"electrons_per_atom": 9.0, "centre_eV": -3.5, "lower_mark_eV": -6.0, "upper_mark_eV": -0.9}}, "states_at_the_fermi_level_per_eV_per_atom": 1.24, "mean_states_per_eV_per_atom_in_ranges_from_the_fermi_level": {"−1.5 to 0 eV": 1.16, "−0.3 to 0 eV": 1.18, "0 to 0.3 eV": 1.18, "0 to 1.5 eV": 0.59}, "shares_at_the_fermi_level_percent": {"Pt 5d": 66, "Rh 4d": 28, "the rest": 5}, "states_at_the_fermi_level_per_eV_per_atom_of_its_element": {"Rh 4d": 1.94, "Pt 5d": 1.13}}, "structure": {"cell": {"a": 14.118, "b": 3.901, "c": 6.21, "beta": 105.45}, "sites": [["Mg", "2a", 0, 0, 0], ["Rh", "4i", 0.2764, 0, 0.368], ["Pt", "4i", 0.0931, 0, 0.4474], ["Pt", "4i", 0.1819, 0, 0.9157], ["Pt", "4i", 0.3636, 0, 0.8152], ["Pt", "4i", 0.4537, 0, 0.2733]], "relaxed_in": "r²SCAN", "starting_structure": "a calculated one from the Alexandria database"}, "ground_state": {"method": "r²SCAN", "program": "our DFT code", "energy_above_hull_meV_per_atom": 31, "magnetic_order": "ferromagnetic", "kind_of_order_is_decided_in_this_method": false}, "notes_on_the_results": {"notes": ["Within 1.5 eV of the Fermi level the density of states, per eV and atom and averaged over about 0.1 eV, is highest (1.29) at the lower end of that range. Within 1.5 eV of the Fermi level it is lowest (0.25) at +1.10 eV.", "The remaining notes are on the crystal's structure and ground state.", "The magnetic order is undecided, since the lowest states are too close to rank with confidence. DFT often gives a metal weak moments that the real one lacks, so this one's may not be real.", "Spin–orbit coupling takes the ground state's largest spin moment from 0.37 to 0.22 μB."]}, "run_times": {"this_property": ["Our DFT code, r²SCAN single point with density of states (11 atoms, 600 k-points, 3,564-point k-mesh for the density of states, spin-polarised): 4.9 min on 16 vCPUs (Intel Xeon)."]}}